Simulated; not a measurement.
{"formula": "Zr2CuAu3Al2", "space_group": "P3m1", "property": "electric field gradients and quadrupole couplings", "method": {"name": "r²SCAN", "program": "dft", "known_error": "In our tests on 74 crystals, 83 quadrupole couplings of various elements lay typically 10% from the measured ones, and within 25% four times in five, though small ones can be far off."}, "notes": ["The gradients are for atoms at rest. Vzz is the tensor's principal value of largest size. A coupling is the size of eQVzz/h, for the isotope's tabulated quadrupole moment Q (Stone, IAEA, INDC(NDS)-0833, 2021). A site's number counts its element's sites in the structure's order. The gradients are calculated with harder PAW data than usual, which can change the gradients at elements other than Au by about a tenth.", "Spin–orbit coupling is left out, which can move the gradients at and beside Au. In our tests it moved some heavy elements' by next to nothing, and Bi's in Bi₂Se₃ by over half."], "caution": "Some of these results are doubtful; see the notes after them.", "structure": {"cell": {"a": 4.371, "c": 8.566}, "sites": [["Zr", "1a", 0, 0, 0], ["Zr", "1b", "1/3", "2/3", 0.4883], ["Cu", "1a", 0, 0, 0.3305], ["Au", "1a", 0, 0, 0.6442], ["Au", "1b", "1/3", "2/3", 0.1634], ["Au", "1b", "1/3", "2/3", 0.8343], ["Al", "1c", "2/3", "1/3", 0.263], ["Al", "1c", "2/3", "1/3", 0.7408]], "relaxed_in": "r²SCAN", "starting_structure": "a calculated one from the Open Quantum Materials Database"}, "values": {"sites": {"Zr1": {"Vzz_1e21_V_per_m2": -2.77, "asymmetry": 0.0, "isotope": "91Zr", "quadrupole_coupling_size_MHz": 11.8, "highest_NQR_line_MHz": 3.53}, "Zr2": {"Vzz_1e21_V_per_m2": -5.07, "asymmetry": 0.0, "isotope": "91Zr", "quadrupole_coupling_size_MHz": 21.6, "highest_NQR_line_MHz": 6.47}, "Cu": {"Vzz_1e21_V_per_m2": 1.14, "asymmetry": 0.0, "isotope": "63Cu", "quadrupole_coupling_size_MHz": 6.06, "highest_NQR_line_MHz": 3.03}, "Al1": {"Vzz_1e21_V_per_m2": 1.68, "asymmetry": 0.0, "isotope": "27Al", "quadrupole_coupling_size_MHz": 5.94, "highest_NQR_line_MHz": 1.78}, "Al2": {"Vzz_1e21_V_per_m2": 2.38, "asymmetry": 0.0, "isotope": "27Al", "quadrupole_coupling_size_MHz": 8.44, "highest_NQR_line_MHz": 2.53}}}, "ground_state": {"method": "r²SCAN", "program": "dft", "energy_above_hull_meV_per_atom": 24, "magnetic_order": "none"}, "notes_on_the_results": {"notes": ["At Au3, a coarser mesh of k-points changes the gradient by 22%.", "By Löwdin's projections, Au1's d orbitals hold 9.54 electrons, and dxy + dx²−y² − (dxz + dyz)/2 − dz² is 0.00, with z along the axis of Vzz; Au2's d orbitals hold 9.51 electrons, and dxy + dx²−y² − (dxz + dyz)/2 − dz² is +0.02, with z along the axis of Vzz; Au3's d orbitals hold 9.54 electrons, and dxy + dx²−y² − (dxz + dyz)/2 − dz² is +0.01, with z along the axis of Vzz. These counts move charge from anions to cations, so they compare only between sites with like neighbours, and to about 0.03 electron. A positive imbalance makes Vzz more positive, but uneven p orbitals, which aren't counted, often outweigh it.", "At Zr1, Zr2, Cu, Al1 and Al2, a coarser mesh of k-points may change the gradient by up to a quarter, or by 0.04 × 10²¹ V/m² where it is small."]}, "run_times": {"this_property": ["r²SCAN single point with electric field gradients, 2 runs (8 atoms, 800 eV cutoff): 44 s (1,800 k-points) and 74 s (3,087 k-points) on 16 vCPUs (AMD EPYC).", "r²SCAN single point (8 atoms, 726 k-points): 33 s on 4 vCPUs (AMD EPYC).", "Together these used 34 vCPU-minutes."]}}